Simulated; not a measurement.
{"formula": "La2Ir4GaAs3", "space_group": "P-4m2", "property": "plasma frequency and Fermi velocity", "method": {"name": "r²SCAN", "program": "The DFT code and BoltzTraP2 26.3.1", "known_error": "In our tests on 28 metals, its plasma frequencies missed the measured ones by 13% in the median and were mostly too high, most of all in the magnets Fe and FeSn, at 1.7 and 2.6 times the measured."}, "notes": ["BoltzTraP2 interpolated the bands from 720 irreducible k-points. The sums over the Fermi surface are at 300 K, without spin–orbit coupling. The plasma frequency is Drude's, unscreened. All electrons are taken to have one mean free path λ, which isn't calculated. Correlations that make electrons heavier are left out."], "values": {"plasma_frequency_eV": 3.37, "rms_fermi_velocity_1e5_m_per_s": 3.72, "resistivity_times_mean_free_path_1e-16_ohm_m2": 17.5, "lowest_plasma_frequency_eV": 2.45, "highest_plasma_frequency_eV": 3.74, "resistivity_times_mean_free_path_along_best_axis_1e-16_ohm_m2": 14.6, "resistivity_times_mean_free_path_along_worst_axis_1e-16_ohm_m2": 29.1}, "structure": {"cell": {"a": 4.245, "c": 10.308}, "sites": [["La", "2g", 0, 0.5, 0.2546], ["Ir", "1a", 0, 0, 0], ["Ir", "1b", 0.5, 0.5, 0], ["Ir", "2g", 0, 0.5, 0.628], ["Ga", "1c", 0.5, 0.5, 0.5], ["As", "1d", 0, 0, 0.5], ["As", "2g", 0, 0.5, 0.864]], "relaxed_in": "r²SCAN", "starting_structure": "a calculated one from the Alexandria database"}, "ground_state": {"method": "r²SCAN", "program": "dft", "energy_above_hull_meV_per_atom": 30, "magnetic_order": "none"}, "notes_on_the_results": {"notes": ["The plasma frequency is 3.74 eV in the ab plane and 2.45 along c, with a root mean square of 3.37. On their own k-mesh, these sums have 0.58 states per eV and atom at the Fermi level.", "The resistivity times λ is 14.6 × 10⁻¹⁶ Ω m² in the ab plane and 29.1 along c, with a harmonic mean of 17.5."]}, "run_times": {"this_property": ["r²SCAN single point with band energies (10 atoms, 256 k-points, bands at 50 k-points): 31 s on 4 vCPUs (AMD EPYC).", "r²SCAN single point with band energies, 6 runs (10 atoms, 256 k-points): from 15 s (bands at 126 k-points) to 38 s (bands at 720 k-points) on 16 vCPUs (AMD EPYC), summing to 2.9 min.", "BoltzTraP2, band interpolation and Boltzmann transport, 4 runs (10 atoms, 8 bands): from 4 s (276 irreducible k-points) to 6 s (720 irreducible k-points) on 4 vCPUs (AMD EPYC), summing to 20 s.", "Together these used 50 vCPU-minutes."]}}